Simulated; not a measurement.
{"material": "amorphous SiO₂/largely crystalline HfO₂ with an oxide layer of 50% Lu and 50% Pa", "family": "dipole layers between amorphous silica and largely crystalline hafnia", "design": {"dopant": "Lu", "codopant": "Pa", "share": 50}, "added_cations_1e14_per_cm2": {"Lu": 3.63, "Pa": 3.63}, "method": "Learned potentials made this structure. NEP89 quenched the two films, and PET-MAD relaxed them, and then, with every mass set to 25 u, melted the middle of the stack at 5000 K, held it at 3200 K for 4.5 ps, cooled it to 1400 K in 9 ps and then to 100 K, and relaxed it. r²SCAN at 500 eV (PAW, Γ point, dipole correction) then relaxed it for up to 12 steps, towards 0.12 eV/Å. Atoms tagged 0 stayed where the potentials put them, and those tagged 2 moved as one body. The undoped stacks' and crystalline oxides' values were calculated beforehand in the DFT code, with the same PAW files. A threshold shift is the vacuum step of a blank, which is the same stack with a layer of HfO₂, less this stack's.", "check_against_measurements": "This method missed its check: for six elements, differences between mean shifts were 0.32 V off, where 0.25 was allowed and predicting no change gives 0.44. That supports a large change's direction, and not its size. The other quantities are unchecked. No measured shift was compared for Lu. No measured shift was compared for Pa.", "limits": "There is no silicon channel, gate metal or fixed charge, and the layer was put at the interface by hand. The potentials have no explicit long-range electrostatics. PET-MAD's energies favour large dipoles more than r²SCAN's do, so it probably exaggerates differences between layers. The slab's free faces can set its gap. The melt's height is fixed by an assumed volume for each oxide, which the added thickness mostly repeats.", "note": "This is one small glass. Its step scatters from glass to glass by 0.6 to 1.2 V, depending on the layer, so only the mean of many is a prediction. A state's shares are as the DFT code divides it among the atoms, and another division would give other shares.", "zero_of_the_shifts": "The blank only adds HfO₂ to HfO₂, which should shift nothing, yet its vacuum step lies 0.26 ± 0.05 V from that of the stack with no layer, for an unknown cause. So the zero of these shifts is unsure by about that much, and those from the blank were mostly more negative than the measured ones.", "threshold_shift_of_all_cells_V": {"mean": 0.011, "standard_error": 0.061, "cells": 128, "mean_from_the_stack_with_no_layer": 0.276}, "r2SCAN": {"vacuum_step_hafnia_less_silica_eV": -0.047, "slab_gap_eV": 2.627, "highest_filled_state_shares": {"O": 0.96, "Si": 0.0, "Hf": 0.04, "Pa": 0.0, "Lu": 0.0}, "lowest_empty_state_shares": {"O": 0.09, "Si": 0.0, "Hf": 0.0, "Pa": 0.9, "Lu": 0.0}, "threshold_shift_V": -0.75, "largest_force_left_eV_per_angstrom": 0.215, "dopants": {"Lu": {"effective_coordination_number": 5.65, "oxygen_bond_angstrom": 2.245, "share_of_its_oxygens_on_Si": 0.23, "share_of_its_oxygens_on_Hf": 0.68}, "Pa": {"effective_coordination_number": 5.79, "oxygen_bond_angstrom": 2.211, "share_of_its_oxygens_on_Si": 0.27, "share_of_its_oxygens_on_Hf": 0.59}}, "Si_O_Si_bridges": 42, "oxygens_on_one_Si": 11, "O_O_bonds": 0}, "structure_from_the_learned_potentials": {"cell_angstrom": [10.5, 10.5, 29.0], "elements": "O Si O O Si O O O Si O O O Si Si O O Si O O Si Si Si O O O O O O O Si Si O O Si O Si Si O Si O O O O O O O Si O O Si O Si O Si O Si O O O Si O O O Si O O Si Si O O O O O O Hf O O Hf O Hf O Hf O O Hf O O O O O O Hf O O Hf Hf O O Hf O Hf O O O O O O Hf Hf Hf O Hf O Hf Hf O Hf O O O O Hf O O O Hf Hf O O Hf O O O Hf O O Hf O O O Hf O O O Pa O O O O O O Pa O O Lu O Pa O Lu O Pa O O Lu O Lu O O", "tags": "111010011110011110000000011011011100110100001000111110100110100100001011222122221211212122112121111122112111112221121122112212211222121112221221111111111111111111111111", "positions_angstrom": [[9.851, 6.836, 11.76], [9.537, 8.477, 11.996], [5.904, 6.056, 9.019], [5.727, 4.44, 7.181], [6.009, 8.057, 10.87], [9.86, 3.636, 5.782], [4.069, 10.345, 7.52], [7.351, 7.703, 10.036], [2.292, 1.776, 10.865], [6.842, 3.746, 9.479], [6.054, 7.028, 12.099], [3.89, 1.062, 5.178], [5.192, 7.603, 5.966], [4.733, 1.149, 13.655], [0.753, 4.669, 9.522], [3.224, 5.761, 8.948], [1.625, 5.982, 9.122], [2.062, 2.992, 5.53], [9.553, 6.292, 5.94], [6.739, 4.906, 8.339], [4.602, 10.347, 5.975], [10.162, 10.208, 6.407], [0.714, 2.523, 7.718], [4.682, 3.587, 5.093], [3.867, 2.398, 7.436], [8.579, 8.71, 13.236], [4.929, 1.299, 12.025], [0.279, 1.008, 5.61], [8.819, 2.058, 8.913], [8.435, 8.584, 9.259], [3.622, 2.554, 5.817], [1.562, 7.005, 10.382], [7.346, 1.609, 11.06], [6.27, 5.736, 13.091], [6.201, 0.14, 6.142], [4.479, 6.776, 8.809], [0.981, 7.144, 11.902], [0.619, 2.13, 10.172], [4.22, 1.172, 8.462], [2.982, 1.116, 9.562], [7.399, 4.626, 5.205], [4.439, 8.884, 5.268], [8.222, 4.952, 7.652], [5.248, 6.187, 5.171], [5.532, 1.116, 9.384], [1.017, 6.368, 7.647], [5.783, 4.693, 5.589], [9.318, 7.638, 8.275], [0.584, 4.165, 12.158], [0.158, 3.77, 10.696], [6.12, 9.658, 11.188], [5.967, 0.746, 10.926], [0.667, 8.719, 12.334], [8.778, 4.847, 6.106], [6.171, 1.385, 14.389], [7.301, 9.563, 6.645], [8.658, 9.953, 5.866], [2.859, 3.239, 11.238], [10.4, 8.096, 16.104], [10.303, 7.266, 7.031], [3.515, 2.195, 14.035], [10.142, 0.188, 7.962], [4.367, 7.405, 7.336], [7.937, 2.753, 10.088], [7.586, 9.566, 8.248], [0.325, 8.695, 6.377], [10.347, 1.604, 8.729], [0.586, 2.57, 6.102], [9.06, 3.623, 10.875], [6.732, 8.081, 6.243], [9.256, 9.231, 10.524], [4.625, 7.892, 9.991], [8.673, 9.576, 21.892], [5.174, 6.853, 22.091], [1.675, 8.327, 23.477], [1.85, 2.609, 16.907], [3.416, 1.932, 23.901], [10.42, 0.491, 22.371], [5.167, 4.324, 21.895], [10.421, 5.74, 22.378], [7.993, 3.199, 15.617], [5.176, 8.326, 23.482], [4.456, 6.256, 18.033], [4.832, 4.955, 13.055], [6.922, 0.489, 22.378], [8.424, 9.82, 18.892], [6.92, 1.929, 23.906], [9.957, 1.077, 17.443], [10.424, 9.622, 23.844], [1.672, 6.853, 22.089], [9.798, 5.819, 14.765], [8.55, 1.514, 19.141], [1.67, 1.603, 22.085], [3.776, 7.377, 15.412], [8.668, 3.076, 23.482], [3.576, 9.316, 15.704], [5.633, 8.842, 19.121], [3.927, 0.916, 20.13], [5.09, 6.996, 19.761], [7.06, 3.228, 19.149], [1.668, 3.075, 23.478], [6.927, 9.623, 23.854], [10.295, 6.063, 20.222], [6.798, 1.022, 20.251], [3.423, 7.183, 23.901], [7.528, 4.712, 12.887], [9.633, 3.284, 18.795], [5.348, 2.424, 20.088], [7.931, 1.169, 15.263], [3.641, 9.831, 18.908], [10.42, 1.928, 23.902], [3.422, 5.74, 22.376], [8.673, 6.853, 22.09], [5.418, 6.305, 16.247], [0.93, 2.328, 18.715], [8.671, 1.606, 22.089], [6.41, 3.374, 17.113], [1.886, 0.421, 18.522], [3.426, 9.625, 23.852], [10.425, 7.18, 23.905], [2.493, 8.69, 17.443], [6.793, 9.63, 17.607], [5.179, 9.574, 21.896], [5.172, 1.602, 22.092], [6.751, 5.964, 20.303], [8.675, 8.327, 23.479], [6.921, 5.738, 22.379], [2.039, 3.984, 19.063], [7.148, 1.28, 17.318], [3.421, 0.489, 22.375], [6.911, 4.371, 23.856], [1.678, 9.574, 21.891], [3.537, 5.702, 20.342], [5.168, 3.077, 23.48], [4.624, 2.996, 18.289], [6.615, 6.398, 14.536], [9.14, 8.21, 19.982], [8.662, 4.326, 21.898], [6.925, 7.179, 23.907], [1.668, 4.324, 21.895], [3.033, 4.082, 17.232], [10.413, 4.371, 23.852], [3.417, 4.374, 23.853], [8.456, 7.181, 18.596], [0.519, 9.711, 17.349], [7.043, 5.212, 17.324], [0.451, 8.422, 19.258], [1.736, 10.183, 15.435], [10.257, 1.065, 20.135], [1.687, 5.857, 17.358], [9.425, 1.536, 13.981], [9.343, 3.968, 13.9], [4.917, 4.275, 16.098], [3.26, 8.145, 19.921], [1.136, 1.198, 14.072], [6.544, 7.965, 16.55], [2.838, 4.194, 13.264], [4.74, 10.184, 17.127], [8.365, 5.092, 19.138], [8.166, 9.798, 15.954], [1.777, 6.465, 19.382], [4.255, 10.167, 14.052], [0.772, 3.287, 14.398], [1.358, 6.614, 15.352], [2.632, 4.847, 15.191], [8.38, 7.759, 15.145], [1.828, 6.397, 13.062], [1.831, 0.952, 12.124]]}, "structure_after_r2SCAN": {"cell_angstrom": [10.5, 10.5, 29.0], "elements": "O Si O O Si O O O Si O O O Si Si O O Si O O Si Si Si O O O O O O O Si Si O O Si O Si Si O Si O O O O O O O Si O O Si O Si O Si O Si O O O Si O O O Si O O Si Si O O O O O O Hf O O Hf O Hf O Hf O O Hf O O O O O O Hf O O Hf Hf O O Hf O Hf O O O O O O Hf Hf Hf O Hf O Hf Hf O Hf O O O O Hf O O O Hf Hf O O Hf O O O Hf O O Hf O O O Hf O O O Pa O O O O O O Pa O O Lu O Pa O Lu O Pa O O Lu O Lu O O", "tags": "111010011110011110000000011011011100110100001000111110100110100100001011222122221211212122112121111122112111112221121122112212211222121112221221111111111111111111111111", "positions_angstrom": [[9.814, 6.973, 11.672], [9.547, 8.621, 11.916], [5.917, 6.075, 9.002], [5.727, 4.44, 7.181], [5.98, 8.169, 10.807], [9.86, 3.636, 5.782], [4.069, 10.345, 7.52], [7.34, 7.755, 10.032], [2.327, 1.822, 10.888], [6.865, 3.771, 9.492], [5.977, 7.193, 12.057], [3.89, 1.062, 5.178], [5.192, 7.603, 5.966], [4.78, 1.389, 13.625], [0.771, 4.616, 9.36], [3.245, 5.739, 8.95], [1.642, 5.951, 9.077], [2.062, 2.992, 5.53], [9.553, 6.292, 5.94], [6.739, 4.906, 8.339], [4.602, 10.347, 5.975], [10.162, 10.208, 6.407], [0.714, 2.523, 7.718], [4.682, 3.587, 5.093], [3.867, 2.398, 7.436], [8.598, 8.873, 13.154], [4.943, 1.446, 11.977], [0.279, 1.008, 5.61], [8.827, 2.09, 8.885], [8.437, 8.601, 9.243], [3.622, 2.554, 5.817], [1.533, 7.013, 10.285], [7.38, 1.638, 11.045], [6.253, 5.848, 12.932], [6.201, 0.14, 6.142], [4.479, 6.776, 8.809], [0.95, 7.248, 11.782], [0.628, 2.121, 10.166], [4.22, 1.172, 8.462], [3.003, 1.101, 9.596], [7.399, 4.626, 5.205], [4.439, 8.884, 5.268], [8.222, 4.952, 7.652], [5.248, 6.187, 5.171], [5.555, 1.186, 9.342], [1.017, 6.368, 7.647], [5.783, 4.693, 5.589], [9.318, 7.638, 8.275], [0.626, 4.482, 11.947], [0.219, 3.79, 10.602], [6.079, 9.755, 11.133], [5.968, 0.841, 10.897], [0.687, 8.838, 12.155], [8.778, 4.847, 6.106], [6.24, 1.548, 14.331], [7.301, 9.563, 6.645], [8.658, 9.953, 5.866], [2.822, 3.334, 11.104], [10.284, 8.152, 16.001], [10.303, 7.266, 7.031], [3.591, 2.501, 13.951], [10.142, 0.188, 7.962], [4.367, 7.405, 7.336], [7.972, 2.782, 10.082], [7.586, 9.566, 8.248], [0.325, 8.695, 6.377], [10.347, 1.604, 8.729], [0.586, 2.57, 6.102], [9.125, 3.619, 10.862], [6.732, 8.081, 6.243], [9.243, 9.344, 10.447], [4.607, 7.947, 9.928], [8.459, 9.99, 21.529], [4.96, 7.267, 21.728], [1.46, 8.741, 23.114], [1.794, 2.727, 16.408], [3.202, 2.345, 23.538], [10.206, 0.905, 22.008], [4.953, 4.738, 21.531], [10.206, 6.154, 22.015], [7.971, 3.477, 15.36], [4.962, 8.74, 23.118], [4.39, 6.62, 17.757], [4.816, 5.076, 12.872], [6.708, 0.903, 22.015], [8.337, 10.226, 18.632], [6.706, 2.343, 23.543], [9.818, 1.417, 16.813], [10.21, 10.036, 23.481], [1.458, 7.266, 21.726], [9.739, 6.008, 14.56], [8.318, 1.876, 18.92], [1.456, 2.017, 21.722], [3.596, 7.605, 15.169], [8.454, 3.49, 23.119], [3.396, 9.51, 15.562], [5.542, 9.169, 18.902], [3.674, 1.299, 19.808], [4.944, 7.36, 19.487], [6.894, 3.623, 18.902], [1.454, 3.489, 23.115], [6.713, 10.036, 23.491], [10.057, 6.529, 19.829], [6.55, 1.375, 19.914], [3.209, 7.597, 23.538], [7.509, 4.872, 12.618], [9.426, 3.574, 18.349], [5.135, 2.81, 19.743], [8.108, 1.41, 15.225], [3.408, 10.216, 18.659], [10.206, 2.342, 23.539], [3.208, 6.154, 22.013], [8.459, 7.267, 21.727], [5.266, 6.587, 15.964], [0.726, 2.537, 18.269], [8.456, 2.02, 21.726], [6.395, 3.688, 16.791], [1.633, 0.626, 18.124], [3.212, 10.039, 23.489], [10.211, 7.594, 23.542], [2.24, 8.767, 17.319], [6.672, 9.859, 17.387], [4.965, 9.988, 21.533], [4.958, 2.016, 21.729], [6.636, 6.384, 19.957], [8.461, 8.74, 23.116], [6.707, 6.152, 22.016], [2.05, 3.869, 18.717], [7.068, 1.55, 17.114], [3.207, 0.903, 22.012], [6.697, 4.785, 23.492], [1.464, 9.988, 21.528], [3.261, 6.11, 19.946], [4.954, 3.491, 23.117], [4.574, 3.156, 17.876], [6.62, 6.482, 14.382], [8.892, 8.506, 19.727], [8.448, 4.74, 21.534], [6.711, 7.593, 23.543], [1.454, 4.738, 21.532], [2.967, 4.193, 16.948], [10.199, 4.785, 23.488], [3.203, 4.788, 23.489], [8.163, 7.706, 18.193], [0.128, 9.926, 17.054], [6.986, 5.548, 17.019], [0.213, 8.852, 19.027], [1.527, 10.266, 15.294], [10.103, 1.438, 19.744], [1.611, 5.98, 17.204], [9.53, 1.892, 13.892], [9.332, 4.204, 13.671], [4.888, 4.559, 15.845], [3.136, 8.557, 19.733], [1.295, 1.62, 14.262], [6.291, 8.345, 16.147], [2.8, 4.428, 13.083], [4.529, 10.44, 16.954], [8.246, 5.45, 18.802], [8.27, 9.969, 15.856], [1.65, 7.09, 18.992], [4.157, 10.457, 14.03], [0.833, 3.696, 14.138], [1.321, 6.8, 15.212], [2.65, 5.095, 15.013], [8.284, 7.891, 15.032], [1.828, 6.572, 12.953], [1.857, 1.144, 12.222]]}, "run_times": ["melt and quench of 2 cells with the learned potential PET-MAD, 64 runs (168 atoms): 2,762 to 5,632 s each on 4 vCPUs (AMD EPYC, Intel Xeon).", "r²SCAN relaxation, 128 runs (168 atoms): 359 to 2,607 s each on 16 vCPUs (AMD EPYC, Intel Xeon).", "HSE06 single point, 4 runs (168 atoms): 468 to 1,078 s each on 16 vCPUs (AMD EPYC, Intel Xeon)."]}